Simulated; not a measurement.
{"step": "Si2Cl6* → 2 SiCl3*", "covered_by": "C6H6*, 3 in the cell, or 1.7 a nm²", "abbreviations": {"C6H6": "benzene, C6H6"}, "face": "C54-TiSi₂(111)", "about": "Part of a network of reactions for the thermal atomic layer deposition of TiSi2 on itself. The slab was cut from the crystal at rev-vdW-DF2's lattice (a = 4.805, b = 8.267, c = 8.541 Å), and is 6.9 Å thick, with its lowest 42% of atoms held and Si outermost. In rev-vdW-DF2 it had the lowest surface energy of 26 endings of 9 low-index faces that aren't polar, each in its smallest cell, at chemical potentials midway between those of the film's equilibria with its two neighbouring solids. In rev-vdW-DF2's tests of this slab with Cl, CO and an adatom, a finer k-mesh than the energies' moved an energy of adsorption by up to 0.01 eV (1.1%), a wider cell (where the site was the same) by 0.006 eV (0.5%), and more held layers by 0.04 eV (3.5%), where the percentages are of those energies' mean size. The film is taken to be this form of the crystal, though it may grow in another, or be amorphous.", "method": "Plane-wave PAW DFT in our DFT code. rev-vdW-DF2 made the structures and vibrations, from starts that learned potentials proposed, and r²SCAN+rVV10, optB88-vdW and RPBE are single points on those structures. optB88-vdW is close kin to rev-vdW-DF2, so their agreement shows little. RPBE has no dispersion, so it binds large fragments too weakly, to the slab and to each other. A star marks what is adsorbed. Energies are electronic, with no zero-point energy unless they say so. PET-MAD ran with D3 dispersion. The slab is Ti32Si64, with its lowest 40 atoms held, in a cell of 1.82 nm² by 25 Å, with a dipole correction. Its k-mesh is 2×2 shifted for structures and 2×2 shifted for energies, which are extrapolated from a Gaussian smearing of 0.2 eV. Each energy had a search for lower electronic states. rev-vdW-DF2's also tested for a magnet, and the other methods have spin only where it found one. In a bond or a structure the slab's atoms are marked (s) and the layer's (l), and z is from the slab's highest atom under the layer alone. Atoms count as bonded within 1.22 times the sum of their covalent radii plus 0.1 Å, and hollows of different stacking aren't told apart. Wavenumbers are with the slab held still, so by the reduced mass the stretch of a bond to one of its atoms is too low, by up to about half where that atom is much the lighter. The layer is held still too, so the stretch of a heavy atom's bond to one of its light atoms can be several times too low. The layer's copies are spectators, and whatever the equation names is added to them. Every structure has that same count, which stay whole on the slab but are arranged anew, and its energy is taken against the layer alone, as its own search arranged it, which needn't be the lowest way. What is added can squeeze the spectators into the rest of a small cell, which can cost more than on a wide face at this coverage. Only a metal atom that is added, bare or in a complex, may bond to spectators, and not if one of its ligands is their like. Any other bond to one counts as another species, and so as another step. Whether such a layer would form, or last at a process's temperature, isn't tested here. Each reactant and product is at its lowest found, in a cell of its own with the whole layer. But Si2Cl6* was sought by landing the free molecule, so a lower form may lie behind a barrier. A path may pass through such a form, and the values still count from the given one.", "the_layer_alone_in_rev-vdW-DF2": {"copies_by_their_bonds": {"no bond to the slab": 3}}, "search": "The learned potential PET-MAD began 36 scans and 80 guesses with the bonds half made, and refined the lowest. DFT tried 1 of its lowest paths, and a lower one may exist. Moves between sites, of the spectators too, are taken to be faster than the step.", "known_errors": ["Against 15 barriers of small molecules on Ru, Rh, Ir and NiAl, derived from measurements (three are those of functionals that match molecular beams, one of them RPBE), the mean absolute error was 0.41 eV (46% of the mean size) in rev-vdW-DF2, 0.50 (55%) in r²SCAN+rVV10, 0.35 (39%) in optB88-vdW and 0.16 (18%) in RPBE. On average rev-vdW-DF2 put the 7 from the gas 0.56 eV (77%) too low, the 5 splittings on the surface 0.29 eV (31%) too low and the 3 recombinations 0.28 eV (22%) too high. In rev-vdW-DF2, 29 differences between them of over 0.2 eV (0.87 on average) were 58% off, and 86% had the right sign. So rev-vdW-DF2 missed our pass mark (0.2 eV and 25%, with differences under 50% off and 85% right in sign). RPBE met it. Trends between faces are barely tested. No measured case had a halogen, a precursor or a large ligand, or was on Mo or a silicide.", "That check is of clean faces. Among spectators only two values were checked, water's binding among O on Ru and CO's barrier to burning among O on Rh (with 0.44 of a layer, against the measured 0.5), and the mean absolute error was 0.18 eV (20% of the mean size) in rev-vdW-DF2, 0.33 (37%) in r²SCAN+rVV10, 0.18 (21%) in optB88-vdW and 0.27 (30%) in RPBE. These are too few for a pass.", "A lower arrangement may exist. A fragment that is no step's reactant has seldom had such a start.", "Of 161 random states and tops on covered faces, a search twice as long from another seed found one lower by over 0.1 eV for 29 (18%), by 1.12 eV at most, and only a higher one for 25. It found one for 1 of the 2 that had none.", "In 14 random cases with no spin in the narrower cells, VASP's r²SCAN+rVV10 gave the saddles' heights over their two ends within 0.008 eV of this program's on average (1.0% of their mean size), and 0.04 eV at worst."], "outcome": "On the lowest proposed path DFT couldn't converge this step's saddle, so the barrier is only an estimate, which may be too high or too low. The top is no stationary point: DFT relaxed it with its reacting coordinates held where PET-MAD's path was highest, and with springs on any other bond within the adsorbate that was about to part. Its distances from the slab were held too, as a first relaxation slid away from that point or was otherwise unsound. ", "in_rev-vdW-DF2": {"apart": {"Si2Cl6*": "it lies clear of the slab"}, "at_the_top": {"bonds_to_the_slab_Å": {"Si5–Si(s)": [2.66], "Cl6–Ti(s)": [2.67]}, "own_bonds_Å": {"Cl1–Si2": 2.08, "Si2–Cl3": 2.05, "Si2–Cl4": 2.08, "Si2–Si5": 2.48, "Si5–Cl6": 2.31, "Si5–Cl7": 2.16, "Si5–Cl8": 2.14}, "bader_charge_e": -0.72, "bader_charges_e": {"Cl1": -0.75, "Si2": 1.97, "Cl3": -0.72, "Cl4": -0.74, "Si5": 1.62, "Cl6": -0.67, "Cl7": -0.72, "Cl8": -0.7}, "work_function_eV": {"the_layer_alone": 4.35, "with_it": 4.94}, "wavenumbers_cm-1": "30i 30 39 46 50 65 69 79 91 105 121 128 147 164 179 195 212 236 318 407 419 483 514 553", "to_the_nearest_spectators_Å": ["Cl7–H(l) 2.80", "Cl8–H(l) 2.81", "Cl1–H(l) 3.14"], "structure_Å": "Cl1 0.00 0.00 2.29; Si2 -1.33 -1.38 3.11; Cl3 -1.24 -1.05 5.13; Cl4 -3.25 -0.85 2.51; Si5 -0.70 -3.71 2.55; Cl6 -2.64 -4.62 1.69; Cl7 1.45 -3.83 2.65; Cl8 -1.06 -4.69 4.42; Si(s) -0.34 -2.86 0.05; Ti(s) -2.63 -3.95 -0.89; H(l) 4.23 -3.97 2.89; H(l) 0.21 -6.95 3.34; H(l) 0.41 2.99 3.16"}}, "notes": ["Some of the clean face's values are from a cell of another width.", "The clean face's top is no saddle.", "In RPBE the reactant lies above the free molecule at this structure, so barriers and rates from that state mean little there."], "run_times": ["a search for a fragment's layers with the learned potential PET-MAD (192 atoms): 5,663 s on 16 vCPUs (AMD EPYC).", "anneals by molecular dynamics, and relaxations with a learned potential, and not DFT (132 atoms): 143 s on one shared H100.", "relaxations with a learned potential, and not DFT (132 atoms): 3 s on one shared H100.", "rev-vdW-DF2 relaxation of a slab in our DFT code, 4 runs (132 atoms): 192 to 464 s each on 16 vCPUs (AMD EPYC).", "rev-vdW-DF2 single point on a slab in our DFT code, with a search for lower electronic states, 3 runs (132 to 140 atoms): 32 to 344 s each on 16 vCPUs (AMD EPYC, Intel Xeon).", "a search for a fragment's poses with the learned potential PET-MAD (104 atoms): 553 s on 16 vCPUs (Intel Xeon).", "a search for a step's saddles with the learned potential PET-MAD, 2 runs (104 to 140 atoms): 3,185 to 5,274 s each on 16 vCPUs (Intel Xeon).", "a search for a fragment's poses among spectators with the learned potential PET-MAD (140 atoms): 569 s on 16 vCPUs (AMD EPYC).", "rev-vdW-DF2 search for a saddle and its ends in our DFT code, with the learned potential PET-MAD choosing the steps (140 atoms): 6,129 s on 16 vCPUs (AMD EPYC).", "r²SCAN+rVV10 single point on a slab in our DFT code, with a search for lower electronic states, 2 runs (132 to 140 atoms): 161 to 245 s each on 16 vCPUs (AMD EPYC, Intel Xeon).", "optB88-vdW single point on a slab in our DFT code, with a search for lower electronic states, 2 runs (132 to 140 atoms): 52 to 97 s each on 16 vCPUs (AMD EPYC, Intel Xeon).", "RPBE single point on a slab in our DFT code, with a search for lower electronic states, 2 runs (132 to 140 atoms): 27 to 50 s each on 16 vCPUs (AMD EPYC).", "rev-vdW-DF2 relaxation of a held top in our DFT code, with the learned potential PET-MAD choosing the steps (140 atoms): 221 s on 16 vCPUs (AMD EPYC).", "rev-vdW-DF2 force constants of an adsorbate by finite differences in our DFT code, 2 runs (140 atoms): 465 to 470 s each on 16 vCPUs (AMD EPYC)."]}